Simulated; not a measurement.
{"formula": "CuAu6Ge", "space_group": "I4/mmm", "property": "electric field gradients and quadrupole couplings", "method": {"name": "r²SCAN", "program": "dft", "known_error": "These runs use's own PAW data, which differ from the ground state's."}, "notes": ["The gradients are for atoms at rest. Vzz is the tensor's principal value of largest size. A coupling is the size of eQVzz/h, for the isotope's tabulated quadrupole moment Q (Stone, IAEA, INDC(NDS)-0833, 2021). A site's number counts its element's sites in the structure's order.", "Spin–orbit coupling is left out, which can move the gradients at and beside Au. In our tests it moved some heavy elements' by next to nothing, and Bi's in Bi₂Se₃ by over half."], "caution": "Some of these results are doubtful; see the notes after them.", "values": {"sites": {"Cu": {"Vzz_1e21_V_per_m2": -1.94, "asymmetry": 0.0, "isotope": "63Cu", "quadrupole_coupling_size_MHz": 10.3, "highest_NQR_line_MHz": 5.15}, "Au1": {"Vzz_1e21_V_per_m2": 3.1, "asymmetry": 0.0, "Vzz_axis": "along c", "isotope": "197Au", "quadrupole_coupling_size_MHz": 41.0, "highest_NQR_line_MHz": 20.5}, "Au2": {"Vzz_1e21_V_per_m2": -5.01, "asymmetry": 0.29, "Vzz_axis": "at right angles to c", "isotope": "197Au", "quadrupole_coupling_size_MHz": 66.3, "highest_NQR_line_MHz": 33.6}, "Ge": {"Vzz_1e21_V_per_m2": 0.98, "asymmetry": 0.0, "isotope": "73Ge", "quadrupole_coupling_size_MHz": 4.64, "highest_NQR_line_MHz": 0.773}}}, "structure": {"cell": {"a": 4.15, "c": 15.565}, "sites": [["Cu", "2a", 0, 0, 0], ["Au", "4e", 0, 0, 0.2487], ["Au", "8g", 0, 0.5, 0.1162], ["Ge", "2b", 0, 0, 0.5]], "relaxed_in": "r²SCAN", "starting_structure": "a calculated one from the Alexandria database"}, "ground_state": {"method": "r²SCAN", "program": "dft", "energy_above_hull_meV_per_atom": 77, "magnetic_order": "none"}, "notes_on_the_results": {"notes": ["By Löwdin's projections in the DFT code, Au1's d orbitals hold 9.78 electrons, and dxy + dx²−y² − (dxz + dyz)/2 − dz² is 0.00, with z along the axis of Vzz; Au2's d orbitals hold 9.72 electrons, and dxy + dx²−y² − (dxz + dyz)/2 − dz² is −0.03, with z along the axis of Vzz. These counts move charge from anions to cations, so they compare only between sites with like neighbours, and to about 0.03 electron. A positive imbalance makes Vzz more positive, but uneven p orbitals, which aren't counted, often outweigh it.", "The gradient at Au1 and Au2 is less sure than the known error says. Those of linear gold(I) were 11 to 38% too small, and those of square-planar gold(III) up to 1.9 mm/s off, most of all where the measured one is near zero.", "At Cu and Ge, a coarser mesh of k-points may change the gradient by up to a quarter, or by 0.04 × 10²¹ V/m² where it is small."]}, "run_times": {"this_property": ["r²SCAN single point with electric field gradients (8 atoms, 3,087 k-points): 63 s on 4 vCPUs (Intel Xeon).", "r²SCAN single point with electric field gradients on a coarser k-mesh as a check (8 atoms, 1,600 k-points): 37 s on 4 vCPUs (Intel Xeon).", "r²SCAN single point (8 atoms, 800 k-points): 29 s on 4 vCPUs (AMD EPYC).", "Together these used 8.6 vCPU-minutes."]}}